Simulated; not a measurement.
{"formula": "YPtSn", "space_group": "Pnma", "property": "orbital make-up of the electronic states", "method": {"name": "r²SCAN, with Löwdin's projections of the states", "program": "our DFT code", "known_error": "In our tests on 61 crystals, our DFT code and VASP agreed within 0.05 eV on a centre and 1 point on a share nine times in ten, but another choice of orbitals often changes a share by 10 to 60% of itself, and typically moves a centre by 0.1 eV, or by 0.3 for an early metal's d and 0.7 for a metal's p."}, "notes": ["Our DFT code projects the states on free atoms' orbitals, made orthogonal by Löwdin's method, and our own script averages over energy, so counts and shares are approximate.", "A shell's centre is the mean energy of the middle 80% of its filled states, over all its element's atoms, and its marks are the means around their 10% and 90% points. Its count includes its share of the bonds, so a formally empty shell has one too.", "Energies are from the Fermi level, and states are counted down to −12 eV, or −17 for Y 4d, Sn 5s and Sn 5p. A shell may have gaps between its marks, so its centre is a mean and needn't be a level. Weight in a distant band can pull a mark far out, and the centre too.", "Densities of states are of both spins, and are converged to about 5%, except beside narrow peaks and in dips. Those at the Fermi level are averaged over about 0.1 eV, so beside a steep edge they take in its tail.", "The rest of the states lies in shells that aren't named, such as most elements' outer s, or in no orbital, as between the atoms. Most metals' empty p shells aren't projected on, so their neighbours' counts and shares take in part of that weight.", "The d shell of Y is wide enough to take in part of the neighbours' states, so its weight in the filled states and at the Fermi level can be too high.", "These states are calculated without spin–orbit coupling, which would split Pt 5d and Sn 5p.", "The remaining notes are on the crystal's structure and ground state.", "A real form can lie above another if it is made at high pressure or temperature. DFT can also misrank two forms, as r²SCAN puts rutile above anatase, and hcp Co above bcc."], "values": {"filled_shells": {"Y 4d": {"electrons_per_atom": 2.0, "centre_eV": -2.59, "lower_mark_eV": -6.8, "upper_mark_eV": -0.3}, "Pt 5d": {"electrons_per_atom": 9.0, "centre_eV": -3.6, "lower_mark_eV": -4.8, "upper_mark_eV": -2.2}, "Sn 5s": {"electrons_per_atom": 1.3, "centre_eV": -8.06, "lower_mark_eV": -9.6, "upper_mark_eV": -2.9}, "Sn 5p": {"electrons_per_atom": 3.0, "centre_eV": -3.15, "lower_mark_eV": -5.6, "upper_mark_eV": -0.6}}, "states_at_the_fermi_level_per_eV_per_atom": 0.42, "mean_states_per_eV_per_atom_in_ranges_from_the_fermi_level": {"−1.5 to 0 eV": 0.56, "−0.3 to 0 eV": 0.45, "0 to 0.3 eV": 0.36, "0 to 1.5 eV": 0.47}, "shares_at_the_fermi_level_percent": {"Y 4d": 45, "Sn 5p": 28, "Pt 5d": 15, "Sn 5s": 2, "the rest": 10}, "states_at_the_fermi_level_per_eV_per_atom_of_its_element": {"Y 4d": 0.56, "Pt 5d": 0.19, "Sn 5s": 0.028, "Sn 5p": 0.35}}, "structure": {"cell": {"a": 7.219, "b": 4.542, "c": 7.994}, "sites": [["Y", "4c", 0.0106, 0.25, 0.1966], ["Pt", "4c", 0.2854, 0.25, 0.91], ["Sn", "4c", 0.1787, 0.25, 0.585]], "relaxed_in": "r²SCAN", "starting_structure": "a calculated one from the Materials Project"}, "ground_state": {"method": "r²SCAN", "program": "our DFT code", "energy_above_hull_meV_per_atom": 12, "magnetic_order": "none"}, "notes_on_the_results": {"notes": ["Within 1.5 eV of the Fermi level the density of states, per eV and atom and averaged over about 0.1 eV, is highest (1.09) at +1.15 eV. It stays above half of that from +1.02 to +1.43 eV. Within 1.5 eV of the Fermi level it is lowest (0.27) at +0.55 eV.", "The remaining notes are on the crystal's structure and ground state.", "The crystal lies 12 meV per atom above another structure of this formula, one built by analogy with a form of TbPtSn, in space group P-62m."]}, "run_times": {"this_property": ["Our DFT code, r²SCAN single point with density of states (12 atoms, 200 k-points, 1,215-point k-mesh for the density of states): 29 s on 16 vCPUs (AMD EPYC)."]}}